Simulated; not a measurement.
{"formula": "Li2MnRuO6", "space_group": "C2", "property": "refractive index and optical absorption", "method": {"name": "r²SCAN+U by independent particles, moved to HSE06's gap, without excitons, local fields, phonons or spin–orbit coupling", "program": "dft", "known_error": "We have no test on magnets, and in our tests on 54 other crystals with direct gaps over 1.2 eV, it missed the refractive index measured below the gap by 3% on average."}, "notes": ["The onsets share the error of HSE06's gap. In our tests on 44 magnetic insulators of 3d metals, HSE06 missed the measured gap, mostly an edge of absorption, by 0.7 eV on average, and was usually too wide.", "The remaining notes are on the crystal's structure and ground state.", "r²SCAN+U can choose the wrong magnetic order, or give one to a crystal that really has none."], "caution": "Some of these results are doubtful; see the notes after them.", "structure": {"cell": {"a": 4.838, "b": 9.02, "c": 4.925, "beta": 104.68}, "sites": [["Li", "2a", 0, 0, 0], ["Li", "2a", 0, 0.3036, 0], ["Mn", "2b", 0, 0.4822, 0.5], ["Ru", "2b", 0, 0.8, 0.5], ["O", "4c", 0.2008, 0.6421, 0.7166], ["O", "4c", 0.2479, 0.4479, 0.2701], ["O", "4c", 0.2482, 0.8449, 0.2742]], "relaxed_in": "r²SCAN+U (U = 1.7 eV on Mn)", "starting_structure": "a calculated one from the Open Quantum Materials Database"}, "values": {"refractive_index_at_long_wavelengths": 2.75, "electronic_permittivity": 7.55, "refractive_index_at_589_nm": 2.54, "refractive_index_at_589_nm_by_polarisation": {"nearly perpendicular to the bc plane": 1.99, "along b": 2.95, "at 6° from c": 2.66}, "birefringence_at_long_wavelengths": 0.631, "birefringence_at_589_nm": 0.964, "abbe_number": null, "onset_of_direct_absorption_at_1_per_μm_eV": 1.6, "onset_above_band_gap_eV": 0.0, "onset_of_direct_absorption_at_10_per_μm_eV": 1.61, "direct_absorption_at_589_nm_per_μm": 17, "efficiency_of_an_ideal_solar_cell_0.5_μm_thick_by_direct_absorption_percent": 30.4}, "ground_state": {"method": "r²SCAN+U", "program": "dft", "energy_above_hull_meV_per_atom": 79, "magnetic_order": "antiferromagnetic"}, "notes_on_the_results": {"notes": ["Every transition is moved up by 1.20 eV, which makes the least direct gap 1.60 eV, as in HSE06. That is also its band gap.", "The transition across r²SCAN+U's least direct gap is weak: its Kane energy 2|p|²/m is 0.11 eV, as a mean over polarisations. No transition at that point up to 3.0 eV higher has a mean Kane energy of 1 eV. But absorption is strong just above that gap, so the transition across the least direct gap doesn't describe the edge.", "Some polarisation reaches 1 per μm at 1.60 eV, and at 1.92 eV all of them do, a spread of 0.32 eV. The first polarisation lies at 3° from a and the last perpendicular to the ab plane, 86° apart.", "Up to 9 eV, the mean ε₂, smoothed by 0.1 eV, has peaks of 7.7 at 1.7 eV, 7.6 at 3.3 eV, 5.2 at 5.7 eV and 8.4 at 7.5 eV.", "Light of 589 nm lies above the direct gap, so the index there is the real part of a complex one, which we haven't tested and which can change fast with the wavelength. The mean index rises by 0.2507 from 656 to 486 nm, for an Abbe number of 6.0, which doesn't count, since the crystal absorbs at or near those wavelengths.", "Sunlight (AM1.5G) offers 25.4 mA/cm² above the band gap of 1.60 eV, of which a film 500 nm thick on a mirror, with no reflection at its front, absorbs 25.3. With only the radiative loss of a perfect absorber with that gap, a film's efficiency would be 30.4%. That is as uncertain as the absorption near the edge.", "The shift exceeds the gap that it corrects, so the strength of the absorption near the edge is uncertain. Where that absorption is strong, the index is uncertain too, even at long wavelengths. In a magnet one shift for all transitions is crude, and those within an ion's own shell, which colour many such crystals, are missing.", "HSE06 can hold up moments and open a false gap in a compound of a 4d or 5d metal that is really a metal, as many ruthenates and molybdates are.", "The remaining notes are on the crystal's structure and ground state.", "The crystal has moments on Ru, which has no U, and in our tests on such compounds the gap in r²SCAN+U was typically a third of HSE06's.", "The ground state leaves out spin–orbit coupling, which is strong on Ru, and can change or remove the moments, and with them the order and any gap."]}, "run_times": {"this_property": ["HSE06 single point with band energies (20 atoms, 45 k-points, bands at 8 k-points, spin-polarised): 50 s on 16 vCPUs (Intel Xeon).", "r²SCAN+U single point with independent-particle optics (20 atoms, 216 k-points, 144 bands, k·p interpolation between the k-points, spin-polarised): 2.2 min on 16 vCPUs (Intel Xeon).", "r²SCAN+U single point with independent-particle optics (20 atoms, 216 k-points, 1 k-point for the optics, 43 empty bands, spin-polarised): 61 s on 16 vCPUs (Intel Xeon).", "Together these used 65 vCPU-minutes."]}}